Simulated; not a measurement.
{"formula": "Co3Mn3V2O16", "space_group": "P1", "property": "band gap", "method": {"name": "HSE06, without phonons or spin–orbit coupling", "program": "dft", "known_error": "In our tests on 44 magnetic insulators of 3d metals, HSE06 missed the measured gap, mostly an edge of absorption, by 0.7 eV on average, and was usually too wide."}, "notes": ["The least direct gap is taken within one spin.", "HSE06's band edges were sought on its k-mesh, at points where the ground state's bands lie at or near their edges, and where its own levels pointed to a narrower gap. So a place that symmetry doesn't fix is usually taken from those bands, and is only rough.", "Coordinates of k are in the reciprocal axes of the conventional cell.", "The remaining notes are on the crystal's structure and ground state.", "r²SCAN+U can choose the wrong magnetic order, or give one to a crystal that really has none.", "With a U, an order of the d orbitals can distort a crystal far more than it really does."], "caution": "The crystal's structure or ground state is in some doubt; see the notes after the results.", "values": {"band_gap_eV": 2.46, "gap_type": "indirect", "valence_top_at": "near k = (0.32, 0.64, 0.1)", "conduction_bottom_at": "near k = (−0.03, 0.29, 0.18)", "least_direct_gap_eV": 2.49, "least_direct_gap_at": "near k = (0.32, 0.66, 0)", "sizes_of_the_largest_moments_within_atomic_spheres_μB": {"Mn": 2.64, "Co": 1.12, "O": 0.13}}, "structure": {"cell": {"a": 5.62, "b": 5.638, "c": 8.711, "alpha": 88.95, "beta": 89.3, "gamma": 60.13}, "sites": [["Co", "1a", 0, 0, 0], ["Co", "1a", 0.1654, 0.6639, 0.4965], ["Co", "1a", 0.656, 0.1727, 0.4995], ["Mn", "1a", 0.4903, 0.9993, 0.9946], ["Mn", "1a", 0.6578, 0.6615, 0.4949], ["Mn", "1a", 0.9996, 0.4906, 0.9946], ["V", "1a", 0.1577, 0.1563, 0.7078], ["V", "1a", 0.4952, 0.4867, 0.2095], ["O", "1a", 0.1649, 0.1638, 0.109], ["O", "1a", 0.1757, 0.6567, 0.1155], ["O", "1a", 0.3085, 0.875, 0.8729], ["O", "1a", 0.3123, 0.3135, 0.8727], ["O", "1a", 0.343, 0.7964, 0.3737], ["O", "1a", 0.3474, 0.3568, 0.3747], ["O", "1a", 0.4803, 0.0037, 0.6149], ["O", "1a", 0.485, 0.5011, 0.6066], ["O", "1a", 0.6571, 0.6585, 0.1162], ["O", "1a", 0.658, 0.1718, 0.1172], ["O", "1a", 0.7854, 0.357, 0.3731], ["O", "1a", 0.8304, 0.8325, 0.8941], ["O", "1a", 0.832, 0.8343, 0.3967], ["O", "1a", 0.8715, 0.3119, 0.8733], ["O", "1a", 0.9961, 0.0053, 0.6156], ["O", "1a", 0.997, 0.4888, 0.6148]], "relaxed_in": "r²SCAN+U (U = 2.3 eV on Co, 1.7 eV on Mn and 1 eV on V)", "starting_structure": "a calculated one from the Alexandria database"}, "ground_state": {"method": "r²SCAN+U", "program": "dft", "energy_above_hull_meV_per_atom": 97, "band_gap_eV": 1.38, "magnetic_order": "ferromagnetic", "kind_of_order_is_decided_in_this_method": false}, "notes_on_the_results": {"notes": ["Both edges belong to the majority spin.", "The remaining notes are on the crystal's structure and ground state.", "The crystal's relaxation began in space group Cm with 24 atoms in the primitive cell, and didn't keep that symmetry.", "The magnetic order is undecided, since the lowest states are too close to rank with confidence."]}, "run_times": {"this_property": ["HSE06 single point with band energies (24 atoms, 32 k-points, bands at 7 k-points, spin-polarised): 2.5 min on 16 vCPUs (AMD EPYC)."]}}